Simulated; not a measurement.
{"material": "amorphous SiO₂/largely crystalline HfO₂ with an oxide layer of 75% Al and 25% Li", "family": "dipole layers between amorphous silica and largely crystalline hafnia", "design": {"dopant": "Al", "codopant": "Li", "share": 25}, "added_cations_1e14_per_cm2": {"Al": 5.44, "Li": 1.81}, "method": "Learned potentials made this structure. NEP89 quenched the two films, and PET-MAD relaxed them, and then, with every mass set to 25 u, melted the middle of the stack at 5000 K, held it at 3200 K for 4.5 ps, cooled it to 1400 K in 9 ps and then to 100 K, and relaxed it. r²SCAN at 500 eV (PAW, Γ point, dipole correction) then relaxed it for up to 12 steps, towards 0.12 eV/Å. Atoms tagged 0 stayed where the potentials put them, and those tagged 2 moved as one body. The undoped stacks' and crystalline oxides' values were calculated beforehand in the DFT code, with the same PAW files. A threshold shift is the vacuum step of a blank, which is the same stack with a layer of HfO₂, less this stack's.", "check_against_measurements": "This method missed its check: for six elements, differences between mean shifts were 0.32 V off, where 0.25 was allowed and predicting no change gives 0.44. That supports a large change's direction, and not its size. The other quantities are unchecked. Measured with Al alone, in other stacks: +40 mV for each 10¹⁴/cm² (Suarez-Segovia et al., IEEE Electron Device Letters), and +0.12 V for 0.56 nm of its oxide (Zheng et al., IEEE Transactions on Electron Devices, 2022). No measured shift was compared for Li.", "limits": "There is no silicon channel, gate metal or fixed charge, and the layer was put at the interface by hand. The potentials have no explicit long-range electrostatics. PET-MAD's energies favour large dipoles more than r²SCAN's do, so it probably exaggerates differences between layers. The slab's free faces can set its gap. The melt's height is fixed by an assumed volume for each oxide, which the added thickness mostly repeats.", "note": "This is one small glass. Its step scatters from glass to glass by 0.6 to 1.2 V, depending on the layer, so only the mean of many is a prediction. A state's shares are as the DFT code divides it among the atoms, and another division would give other shares.", "zero_of_the_shifts": "The blank only adds HfO₂ to HfO₂, which should shift nothing, yet its vacuum step lies 0.26 ± 0.05 V from that of the stack with no layer, for an unknown cause. So the zero of these shifts is unsure by about that much, and those from the blank were mostly more negative than the measured ones.", "threshold_shift_of_all_cells_V": {"mean": -0.305, "standard_error": 0.081, "cells": 128, "mean_from_the_stack_with_no_layer": -0.041}, "r2SCAN": {"vacuum_step_hafnia_less_silica_eV": -1.636, "slab_gap_eV": 3.185, "highest_filled_state_shares": {"O": 0.94, "Si": 0.01, "Hf": 0.0, "Al": 0.05, "Li": 0.0}, "lowest_empty_state_shares": {"O": 0.47, "Si": 0.0, "Hf": 0.52, "Al": 0.01, "Li": 0.0}, "threshold_shift_V": -0.367, "largest_force_left_eV_per_angstrom": 0.153, "dopants": {"Al": {"effective_coordination_number": 3.86, "oxygen_bond_angstrom": 1.782, "share_of_its_oxygens_on_Si": 0.4, "share_of_its_oxygens_on_Hf": 0.6}, "Li": {"effective_coordination_number": 3.38, "oxygen_bond_angstrom": 1.946, "share_of_its_oxygens_on_Si": 0.86, "share_of_its_oxygens_on_Hf": 0.57}}, "Si_O_Si_bridges": 41, "oxygens_on_one_Si": 14, "O_O_bonds": 0}, "structure_from_the_learned_potentials": {"cell_angstrom": [10.5, 10.5, 29.0], "elements": "O O Si O Si Si Si O O O O Si O O O O O O O Si O Si O Si O Si Si O O Si O Si O O O O O Si O O Si O Si Si O O Si O O O O Si Si O O O Si O Si O O O O O O O O Si O Si Si O Hf O O Hf O Hf O O Hf O Hf O O O O O Hf Hf O O Hf O O O O Hf O O Hf O O O O O O O Hf Hf O O O O Hf O Hf O Hf Hf O O Hf Hf Hf O O Hf O O Hf O Hf O O O O Hf O Hf O O O O Al O O O O Li O O Al O Li Al O Al O Al Al O", "tags": "011100011011011010010101011011011011110001000101111110110001100010011101221111111222212112211211212112111122122121222221122211212222211122112121111111111111111111", "positions_angstrom": [[1.367, 3.552, 9.284], [0.837, 4.447, 11.794], [7.042, 4.651, 9.736], [4.816, 4.048, 13.106], [2.68, 0.043, 7.489], [1.785, 3.06, 7.788], [7.221, 2.867, 6.173], [4.974, 9.37, 13.985], [8.848, 8.825, 11.135], [1.906, 1.447, 7.721], [6.32, 9.679, 11.773], [2.608, 8.372, 12.209], [5.672, 4.278, 8.876], [9.46, 2.341, 12.323], [1.369, 6.147, 14.145], [3.459, 10.0, 8.835], [3.439, 2.536, 14.624], [0.466, 3.497, 6.863], [2.461, 7.602, 8.815], [4.018, 8.14, 14.494], [6.526, 1.433, 5.772], [1.255, 7.266, 15.261], [8.234, 2.994, 7.525], [7.605, 9.895, 10.807], [9.153, 5.465, 6.795], [8.035, 6.055, 14.564], [8.127, 2.442, 11.453], [6.089, 9.77, 7.006], [7.974, 0.937, 10.943], [5.778, 10.481, 13.118], [8.081, 5.749, 9.114], [10.483, 9.074, 11.112], [1.015, 1.787, 10.962], [5.876, 3.805, 6.386], [2.573, 8.361, 15.315], [0.148, 8.448, 14.893], [6.41, 5.206, 11.143], [1.605, 3.323, 10.939], [10.291, 7.312, 8.108], [7.688, 7.738, 7.583], [4.943, 3.433, 7.696], [5.031, 9.742, 16.505], [8.811, 6.591, 7.916], [9.366, 3.856, 6.643], [3.839, 0.305, 6.341], [3.613, 8.504, 10.95], [5.399, 0.698, 6.738], [3.025, 2.985, 11.758], [9.64, 1.012, 14.994], [6.73, 5.427, 13.768], [1.049, 7.989, 11.738], [0.258, 1.409, 12.306], [6.284, 4.445, 12.566], [5.242, 8.067, 8.796], [8.004, 3.408, 10.166], [6.824, 9.29, 18.24], [3.756, 8.474, 9.367], [8.5, 3.417, 5.253], [6.584, 8.789, 8.173], [4.851, 1.283, 12.789], [10.315, 9.609, 18.198], [1.533, 9.385, 7.192], [3.312, 3.668, 7.486], [7.314, 9.8, 9.222], [7.168, 0.37, 13.885], [0.505, 9.265, 9.585], [5.182, 1.82, 7.928], [8.013, 0.895, 15.194], [7.059, 3.035, 12.507], [3.942, 2.64, 13.089], [1.046, 8.33, 8.371], [10.489, 10.295, 12.226], [8.417, 9.558, 22.212], [4.919, 0.493, 23.739], [2.433, 9.717, 13.087], [4.883, 0.095, 18.257], [1.351, 9.25, 20.206], [6.43, 8.397, 16.366], [8.558, 6.798, 19.212], [4.908, 8.956, 19.948], [10.193, 2.723, 19.474], [10.164, 5.426, 21.931], [1.412, 4.307, 22.216], [3.167, 0.17, 21.928], [3.165, 5.417, 21.921], [5.314, 4.371, 16.265], [10.167, 0.175, 21.92], [4.952, 7.207, 15.421], [4.958, 5.175, 18.047], [6.667, 6.893, 23.313], [1.415, 0.492, 23.741], [3.154, 4.033, 17.842], [1.165, 10.166, 14.607], [1.412, 2.934, 23.69], [6.126, 6.886, 18.004], [10.095, 4.491, 18.291], [4.912, 2.935, 23.694], [6.821, 7.954, 19.63], [3.164, 2.891, 21.734], [10.065, 3.887, 14.367], [6.689, 2.62, 19.656], [8.414, 5.746, 23.747], [1.307, 3.159, 16.371], [1.517, 3.978, 19.985], [1.15, 6.807, 19.457], [3.733, 1.675, 17.623], [10.165, 8.149, 21.734], [6.666, 8.147, 21.73], [8.465, 0.261, 18.297], [10.166, 6.896, 23.319], [4.916, 5.744, 23.736], [2.927, 9.654, 18.337], [10.167, 2.899, 21.733], [7.875, 10.174, 16.28], [3.167, 6.89, 23.309], [3.166, 8.143, 21.725], [10.167, 1.642, 23.314], [6.668, 0.174, 21.923], [6.667, 1.64, 23.318], [3.183, 2.647, 19.488], [8.402, 4.077, 20.152], [8.417, 0.492, 23.74], [1.416, 9.557, 22.212], [3.166, 1.64, 23.318], [1.493, 5.27, 18.127], [4.988, 4.132, 19.864], [8.415, 8.187, 23.686], [2.965, 8.108, 19.59], [4.915, 8.185, 23.683], [8.418, 2.934, 23.688], [4.915, 4.302, 22.215], [6.667, 5.422, 21.924], [8.416, 4.309, 22.218], [8.447, 1.54, 19.96], [8.425, 9.27, 20.087], [3.457, 6.466, 18.527], [1.418, 8.186, 23.685], [4.917, 9.556, 22.212], [6.625, 1.303, 18.151], [10.199, 8.173, 19.63], [1.418, 5.745, 23.742], [1.464, 1.492, 19.224], [6.661, 2.895, 21.737], [4.838, 1.512, 19.951], [0.195, 2.544, 15.142], [1.098, 6.595, 16.715], [7.702, 7.609, 14.974], [1.084, 1.591, 13.699], [9.235, 6.202, 13.488], [9.15, 8.121, 13.807], [8.077, 5.206, 15.944], [7.061, 4.139, 18.107], [1.387, 0.1, 18.034], [3.497, 7.363, 13.147], [4.911, 5.359, 14.699], [7.014, 3.847, 16.284], [1.633, 0.44, 16.308], [2.957, 2.628, 16.314], [7.427, 2.317, 15.648], [8.5, 5.102, 18.694], [0.185, 5.102, 13.348], [9.7, 1.729, 17.813]]}, "structure_after_r2SCAN": {"cell_angstrom": [10.5, 10.5, 29.0], "elements": "O O Si O Si Si Si O O O O Si O O O O O O O Si O Si O Si O Si Si O O Si O Si O O O O O Si O O Si O Si Si O O Si O O O O Si Si O O O Si O Si O O O O O O O O Si O Si Si O Hf O O Hf O Hf O O Hf O Hf O O O O O Hf Hf O O Hf O O O O Hf O O Hf O O O O O O O Hf Hf O O O O Hf O Hf O Hf Hf O O Hf Hf Hf O O Hf O O Hf O Hf O O O O Hf O Hf O O O O Al O O O O Li O O Al O Li Al O Al O Al Al O", "tags": "011100011011011010010101011011011011110001000101111110110001100010011101221111111222212112211211212112111122122121222221122211212222211122112121111111111111111111", "positions_angstrom": [[1.367, 3.552, 9.284], [0.846, 4.369, 11.79], [7.04, 4.646, 9.733], [4.761, 3.933, 13.057], [2.68, 0.043, 7.489], [1.785, 3.06, 7.788], [7.221, 2.867, 6.173], [4.913, 9.332, 13.902], [8.853, 8.776, 11.11], [1.906, 1.447, 7.721], [6.331, 9.543, 11.73], [2.584, 8.327, 12.168], [5.672, 4.278, 8.876], [9.428, 2.332, 12.297], [1.334, 6.104, 14.067], [3.459, 10.0, 8.835], [3.468, 2.195, 14.478], [0.466, 3.497, 6.863], [2.461, 7.602, 8.815], [3.988, 8.094, 14.447], [6.526, 1.433, 5.772], [1.214, 7.204, 15.196], [8.234, 2.994, 7.525], [7.609, 9.842, 10.796], [9.153, 5.465, 6.795], [8.01, 5.972, 14.485], [8.092, 2.406, 11.429], [6.089, 9.77, 7.006], [7.959, 0.887, 10.961], [5.771, 10.389, 13.028], [8.081, 5.749, 9.114], [10.476, 9.044, 11.097], [0.958, 1.739, 10.918], [5.876, 3.805, 6.386], [2.526, 8.311, 15.246], [0.102, 8.384, 14.81], [6.387, 5.178, 11.138], [1.595, 3.259, 10.91], [10.291, 7.312, 8.108], [7.688, 7.738, 7.583], [4.943, 3.433, 7.696], [5.021, 9.592, 16.408], [8.811, 6.591, 7.916], [9.366, 3.856, 6.643], [3.839, 0.305, 6.341], [3.614, 8.503, 10.944], [5.399, 0.698, 6.738], [3.026, 2.865, 11.656], [9.643, 0.914, 14.911], [6.678, 5.336, 13.746], [1.027, 7.942, 11.706], [0.212, 1.387, 12.274], [6.225, 4.377, 12.535], [5.242, 8.067, 8.796], [7.987, 3.384, 10.15], [6.847, 9.139, 18.132], [3.756, 8.474, 9.367], [8.5, 3.417, 5.253], [6.584, 8.789, 8.173], [4.895, 1.183, 12.573], [10.361, 9.419, 18.034], [1.533, 9.385, 7.192], [3.312, 3.668, 7.486], [7.314, 9.8, 9.222], [7.148, 0.299, 13.803], [0.505, 9.265, 9.585], [5.182, 1.82, 7.928], [8.006, 0.801, 15.108], [7.019, 2.982, 12.475], [3.95, 2.48, 12.966], [1.046, 8.33, 8.371], [10.456, 10.26, 12.229], [8.441, 9.311, 22.074], [4.943, 0.246, 23.601], [2.384, 9.69, 13.014], [4.914, -0.056, 18.17], [1.362, 9.055, 20.059], [6.415, 8.245, 16.282], [8.589, 6.606, 19.066], [4.933, 8.777, 19.827], [10.209, 2.548, 19.342], [10.189, 5.179, 21.792], [1.437, 4.06, 22.078], [3.191, -0.077, 21.789], [3.19, 5.17, 21.783], [5.317, 4.299, 16.156], [10.191, -0.072, 21.781], [4.919, 7.123, 15.326], [4.95, 5.008, 17.953], [6.691, 6.646, 23.174], [1.439, 0.245, 23.602], [3.18, 3.945, 17.94], [1.098, 10.096, 14.493], [1.436, 2.687, 23.552], [6.148, 6.734, 17.888], [10.115, 4.305, 18.134], [4.936, 2.688, 23.556], [6.86, 7.772, 19.492], [3.189, 2.644, 21.596], [10.032, 3.86, 14.366], [6.704, 2.448, 19.519], [8.438, 5.499, 23.608], [1.391, 3.026, 16.259], [1.482, 3.771, 19.888], [1.195, 6.601, 19.345], [3.755, 1.529, 17.507], [10.19, 7.902, 21.595], [6.69, 7.9, 21.591], [8.494, 0.088, 18.179], [10.191, 6.649, 23.18], [4.94, 5.497, 23.597], [2.947, 9.508, 18.216], [10.191, 2.652, 21.594], [7.877, 10.067, 16.17], [3.191, 6.644, 23.17], [3.19, 7.896, 21.587], [10.192, 1.395, 23.176], [6.692, -0.073, 21.784], [6.691, 1.393, 23.179], [3.186, 2.479, 19.368], [8.438, 3.885, 20.0], [8.442, 0.245, 23.602], [1.44, 9.31, 22.073], [3.191, 1.393, 23.18], [1.508, 5.092, 17.982], [5.063, 3.956, 19.788], [8.44, 7.94, 23.547], [2.997, 7.937, 19.444], [4.94, 7.938, 23.545], [8.442, 2.687, 23.549], [4.94, 4.055, 22.077], [6.691, 5.175, 21.786], [8.441, 4.062, 22.079], [8.474, 1.349, 19.818], [8.475, 9.066, 19.946], [3.498, 6.393, 18.303], [1.442, 7.939, 23.546], [4.942, 9.309, 22.073], [6.65, 1.14, 18.023], [10.236, 7.961, 19.478], [1.442, 5.498, 23.603], [1.478, 1.307, 19.103], [6.685, 2.648, 21.598], [4.861, 1.337, 19.821], [0.146, 2.499, 15.102], [1.051, 6.513, 16.637], [7.679, 7.532, 14.86], [1.052, 1.57, 13.654], [9.192, 6.115, 13.385], [9.098, 8.034, 13.698], [8.074, 5.148, 15.881], [7.066, 3.978, 17.982], [1.402, -0.082, 17.949], [3.453, 7.316, 13.104], [4.814, 5.275, 14.638], [7.003, 3.771, 16.158], [1.737, 0.397, 16.197], [2.785, 1.992, 16.076], [7.461, 2.24, 15.556], [8.524, 4.918, 18.537], [0.158, 5.036, 13.307], [9.751, 1.54, 17.67]]}, "run_times": ["melt and quench of 2 cells with the learned potential PET-MAD, 64 runs (162 atoms): 2,732 to 5,122 s each on 4 vCPUs (AMD EPYC, Intel Xeon).", "r²SCAN relaxation, 128 runs (162 atoms): 128 to 1,038 s each on 16 vCPUs (AMD EPYC, Intel Xeon).", "HSE06 single point, 4 runs (162 atoms): 562 to 957 s each on 16 vCPUs (AMD EPYC, Intel Xeon)."]}